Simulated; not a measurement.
{"formula": "RuAl0.233Sc0.767", "space_group": "Pm-3m", "property": "random alloy", "of": {"alloy": "RuAl1-xScx", "x": 0.767}, "method": {"name": "r²SCAN on a special quasirandom cell of 60 atoms, at 0 K and without the entropy of mixing", "program": "The DFT code, and icet 4.0 for the arrangement", "known_error": "We have no test on such alloys, and in our tests on eight alloys of two metals, the mixing energy missed the measured or fitted one by 17 meV per atom on average, and by 48 in Cu–Au."}, "notes": ["Neither end member was found to have moments, and the cell was calculated without spin.", "The distances are means over each shared site's 8 nearest atoms.", "Our list of phases has no other structure of this formula, so none was compared."], "values": {"mixing_energy_meV_per_atom": 14.4, "interaction_parameter_eV_per_shared_site": 0.161, "formation_energy_eV_per_atom": -0.58, "density_g_per_cm3": 7.56, "volume_Å3_per_atom": 15.57, "volume_above_vegards_law_percent": 0.2, "mean_nearest_neighbour_distances_Å": {"Ru–Al": 2.67, "Ru–Sc": 2.74}}, "structure": {"cell": {"a": 3.146}, "sites": [["Ru", "1a", 0, 0, 0], [{"Al": 0.233, "Sc": 0.767}, "1b", 0.5, 0.5, 0.5]], "relaxed_in": "r²SCAN", "starting_structure": "one between the relaxed RuAl and ScRu, both begun in the structure of RuAl, which is a measured one from the Crystallography Open Database"}, "ground_state": {"method": "r²SCAN", "program": "dft", "energy_above_hull_meV_per_atom": 14}, "notes_on_the_results": {"notes": ["The mixing energy takes the end members on their usual meshes, and would be 14.9 meV per atom with them on the cell's own k-points. In our tests on small cells of metals, the k-points left errors of up to 4 meV per atom in the mixing energy.", "The structure is the supercell's average, in RuAl's symmetry, and the atoms lie up to 0.16 Å from its sites. A learned potential took the relaxation's first steps, and DFT finished it.", "The formation energy is relative to hcp Ru, fcc Al and hcp Sc (ferromagnetic in r²SCAN, unlike the real metal; the moments lower it by about 40 meV per atom)."]}, "run_times": {"this_property": ["r²SCAN single point, 20 runs: from 3 s (2 atoms, 2,048 k-points, spin-polarised, light settings) to 26 s (2 atoms, 3,000 k-points) on 4 vCPUs, summing to 2.4 min.", "r²SCAN single point (60 atoms, 100 k-points): 3.8 min on 16 vCPUs (AMD EPYC).", "r²SCAN relaxation, 7 runs (2 atoms): from 5 s (11×11×11 k-mesh, 2 steps) to 22 s (3,456 k-points, 4 steps) on 4 vCPUs, summing to 68 s.", "r²SCAN relaxation (60 atoms, 48 k-points, 4 steps): 4.2 min on 16 vCPUs (AMD EPYC).", "r²SCAN single point with band energies, 2 runs (2 atoms): 7 s (1,372 k-points, bands at 231 k-points) and 8 s (13×13×13 k-mesh, bands at 288 k-points) on 4 vCPUs.", "The learned potential PET-MAD, first guess at the structure, which DFT may not use (2 atoms): 9 s on 4 vCPUs (AMD EPYC).", "The learned potential PET-MAD, relaxations of the shaken end members, with the choice of their supercell (60 atoms): 47 s on 4 vCPUs (AMD EPYC).", "icet and the learned potential PET-MAD, search for a special quasirandom structure, and its relaxation to start DFT from (60 atoms): 31 s on 4 vCPUs (AMD EPYC).", "Together these used 2.5 vCPU-hours.", "Its runs, timed or not, include those on its pure end members."]}}